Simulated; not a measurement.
{"material": "amorphous Si₇₁Al₁₉La₁₀ oxynitride with 36% N", "family": "silicate glasses and oxynitrides", "design": {"base": "Si", "second": "Al", "second_percent": 19, "third": "La", "third_percent": 10, "fourth": null, "fourth_percent": 0, "nitrogen": 36}, "nominal_atomic_percent": {"Al": 7.39, "La": 3.89, "N": 22.0, "O": 39.12, "Si": 27.6}, "method": "One cell of this glass, which learned potentials quenched from the melt and DFT then relaxed. One cell's values scatter about the glass's. Springs kept the hot anions from pairing. So fast a quench leaves more disorder than a real glass has, and the composition may really crystallise or unmix. VASP then calculated the cells in r²SCAN+rVV10 at one k-point, without spin. A cell counts as relaxed if no force is over 0.15 eV/Å. A learned potential proposes how the ions follow a strain or a field, and directions in which it slides are pinned. That can leave one cell's modulus a fifth too high. The moduli are Voigt's averages, an upper bound. Neighbours are counted within 1.32 times the cation's usual distance to its three nearest anions, and their means are over the cations. The mean bond length averages each kind of bond's median. The formation energy is from the elements' crystals and molecules, whose runs had their own cutoff and k-meshes, with no correction. ε∞ and the Born charges are plain r²SCAN's. The spectrum is VASP's r²SCAN+U, with a U of 3 eV on La's 4f shell, in Dudarev's form. It is of independent electrons on a 2×2×2 mesh, with the empty bands raised by HSE06's shift from r²SCAN+U's levels. Tauc's line is fitted where α is 30,000 to 200,000 per cm, and no gap is given where it ends well below the cells' lowest transitions. The index is at 633 nm, from ε∞ in a finite field, with that spectrum's dispersion.", "check_against_measurements": {"summary": "Against measurements on dense films and bulk glasses of oxides and oxynitrides, this method's mean error, and its root-mean-square error in a change, were: density 1% low and 5% (45 cases); Young's modulus 18% low and 21% (29 cases); index 1% high and 3% (34 cases); dielectric constant κ 3% low and 37% (76 cases); Tauc gap 13% low and 23% (31 cases, and 1 with no value). Over amorphous materials of all sorts, they were 1% high and 2% for 50 bond lengths, and 1% high and 13% for 53 coordination numbers. No formation energy or thermal conductivity was compared. Those cases had no U on La, so the Tauc gap and the index with it haven't been compared with measurements.", "properties": {"density": {"bar": "met", "least_change_taken_as_resolved": "12%"}, "Young's modulus": {"bar": "missed, with an error in a change of 21% (23% among films), against a bar of 11% and 64% for predicting no change", "least_change_taken_as_resolved": "26%"}, "refractive index": {"bar": "missed, with an error in a change of 4.1% among films, against a bar of 3.5% and 19% for predicting no change", "least_change_taken_as_resolved": "7%"}, "dielectric constant κ": {"bar": "missed, with an error in a change of 37% (45% among films), against a bar of 15% and 90% for predicting no change", "least_change_taken_as_resolved": "45%"}, "Tauc gap": {"bar": "missed, with an error in a change of 23%, against a bar of 9% and 39% for predicting no change", "least_change_taken_as_resolved": "26%"}, "mean bond length": {"bar": "missed, with an error in a change of 2.7% among films, against a bar of 2% and 22% for predicting no change", "least_change_taken_as_resolved": "4%"}, "mean coordination number": {"bar": "missed, with an error in a change of 13% (15% among films), against a bar of 10% and 69% for predicting no change", "least_change_taken_as_resolved": "17%"}}}, "atoms_in_the_cell": {"Al": 8, "La": 4, "N": 22, "O": 39, "Si": 27}, "density_g_per_cm3": 3.282, "youngs_modulus_gpa": 123.432, "mean_coordination": 4.436, "mean_bond_length_angstrom": 1.852, "formation_energy_ev_per_atom": -2.352, "static_dielectric_constant": 8.469, "refractive_index": 1.788, "tauc_gap_ev": 5.254, "bulk_modulus_gpa": 104.515, "shear_modulus_gpa": 47.359, "electronic_dielectric_constant": 3.13, "hse06_gap_between_levels_at_gamma_ev": 4.371, "failures": [], "structure_from_the_learned_potential": {"cubic_cell_side_angstrom": 10.767, "positions_angstrom": {"Al": [[7.297, 10.018, 5.159], [6.873, 4.145, 4.786], [6.362, 8.884, 0.241], [9.515, 3.884, 2.624], [2.969, 1.148, 2.985], [8.413, 1.407, 0.853], [0.958, 7.942, 0.362], [0.842, 7.503, 6.405]], "La": [[2.104, 4.279, 4.418], [1.906, 5.243, 8.327], [6.883, 1.028, 8.848], [4.026, 6.019, 1.412]], "N": [[4.938, 9.94, 0.767], [4.124, 6.358, 7.701], [8.773, 6.353, 5.671], [10.384, 5.395, 3.671], [3.528, 10.574, 4.364], [5.708, 3.776, 7.769], [1.512, 10.725, 9.208], [0.038, 1.317, 1.287], [4.533, 1.811, 2.103], [8.6, 5.718, 0.853], [0.308, 9.289, 6.49], [7.993, 5.495, 7.863], [8.167, 8.634, 0.656], [1.924, 2.088, 10.668], [3.053, 2.696, 8.398], [6.092, 5.562, 5.693], [8.387, 3.065, 1.418], [8.403, 2.761, 8.41], [2.179, 0.51, 6.913], [0.158, 4.193, 1.23], [0.158, 9.533, 0.381], [2.41, 10.657, 1.554]], "O": [[6.926, 10.317, 6.945], [3.454, 4.357, 10.493], [10.328, 4.208, 7.002], [1.843, 2.614, 2.591], [0.056, 7.063, 1.714], [6.219, 7.209, 1.05], [0.505, 6.378, 10.269], [2.141, 6.297, 3.05], [8.874, 0.025, 2.031], [2.716, 8.078, 0.568], [10.593, 6.672, 7.645], [3.782, 4.082, 6.298], [4.628, 1.708, 10.199], [5.917, 9.203, 4.505], [2.223, 8.297, 7.641], [0.342, 7.916, 4.373], [8.233, 7.225, 3.058], [0.049, 10.583, 3.898], [3.953, 4.38, 2.968], [7.762, 0.828, 4.622], [1.732, 6.019, 6.119], [3.936, 8.486, 2.778], [4.622, 1.448, 6.522], [6.861, 7.798, 7.052], [9.809, 1.595, 6.294], [8.811, 9.194, 4.964], [6.887, 4.217, 10.054], [2.753, 2.082, 4.742], [4.631, 9.095, 7.564], [0.432, 2.332, 8.326], [6.533, 9.305, 9.287], [9.739, 2.213, 3.652], [8.826, 0.283, 10.258], [6.016, 4.323, 1.625], [8.101, 3.276, 5.629], [8.004, 4.73, 3.539], [6.714, 1.061, 0.503], [3.709, 8.015, 5.396], [5.863, 3.02, 4.05]], "Si": [[4.347, 2.841, 7.28], [7.312, 4.07, 8.492], [5.127, 0.89, 0.836], [1.241, 0.244, 0.274], [1.809, 1.442, 8.353], [4.324, 9.1, 4.282], [4.942, 5.159, 6.867], [1.027, 2.738, 1.187], [8.855, 6.057, 4.021], [9.518, 5.624, 7.066], [7.856, 7.188, 1.452], [9.295, 9.837, 0.515], [3.276, 0.844, 5.65], [1.462, 9.886, 7.602], [10.365, 5.666, 0.705], [7.3, 6.375, 6.53], [7.477, 4.287, 0.794], [3.362, 2.782, 10.121], [0.622, 6.705, 3.248], [3.739, 7.847, 7.016], [8.769, 1.937, 5.085], [10.377, 9.386, 4.959], [10.172, 0.777, 2.769], [6.229, 9.076, 7.728], [9.837, 2.687, 7.53], [3.457, 9.352, 1.421], [5.133, 3.286, 2.667]]}}, "structure_relaxed_by_dft": {"cubic_cell_side_angstrom": 10.76, "positions_angstrom": {"Al": [[7.29, 10.028, 5.152], [6.864, 4.14, 4.779], [6.356, 8.894, 0.236], [9.505, 3.88, 2.618], [2.961, 1.137, 2.999], [8.421, 1.387, 0.866], [0.971, 7.903, 0.358], [0.844, 7.512, 6.416]], "La": [[2.079, 4.265, 4.395], [1.877, 5.195, 8.279], [6.918, 1.035, 8.863], [4.043, 6.033, 1.444]], "N": [[4.92, 9.929, 0.764], [4.107, 6.354, 7.701], [8.759, 6.364, 5.653], [10.371, 5.384, 3.652], [3.504, 10.557, 4.381], [5.711, 3.785, 7.744], [1.465, 10.72, 9.225], [0.037, 1.301, 1.266], [4.524, 1.799, 2.102], [8.591, 5.7, 0.843], [0.312, 9.295, 6.483], [7.975, 5.502, 7.842], [8.161, 8.617, 0.635], [1.941, 2.079, 10.631], [3.085, 2.704, 8.412], [6.07, 5.57, 5.667], [8.385, 3.05, 1.409], [8.417, 2.778, 8.405], [2.192, 0.525, 6.959], [0.155, 4.172, 1.223], [0.166, 9.494, 0.405], [2.393, 10.628, 1.581]], "O": [[6.913, 10.333, 6.932], [3.469, 4.373, 10.527], [10.317, 4.231, 6.978], [1.842, 2.583, 2.571], [0.044, 7.041, 1.697], [6.206, 7.201, 1.024], [0.529, 6.341, 10.252], [2.13, 6.3, 3.04], [8.884, 0.003, 2.037], [2.724, 8.061, 0.563], [10.583, 6.684, 7.649], [3.752, 4.086, 6.3], [4.669, 1.726, 10.201], [5.914, 9.212, 4.497], [2.212, 8.297, 7.634], [0.328, 7.916, 4.358], [8.203, 7.212, 3.038], [0.057, 10.577, 3.9], [3.942, 4.371, 2.979], [7.784, 0.833, 4.605], [1.704, 6.013, 6.098], [3.939, 8.474, 2.784], [4.617, 1.454, 6.504], [6.833, 7.801, 7.057], [9.839, 1.625, 6.278], [8.797, 9.19, 4.974], [6.878, 4.187, 10.042], [2.726, 2.075, 4.744], [4.616, 9.109, 7.574], [0.464, 2.402, 8.319], [6.535, 9.324, 9.281], [9.754, 2.217, 3.64], [8.847, 0.278, 10.252], [6.005, 4.307, 1.627], [8.106, 3.28, 5.615], [7.993, 4.721, 3.527], [6.729, 1.002, 0.525], [3.723, 8.004, 5.407], [5.85, 3.011, 4.056]], "Si": [[4.354, 2.843, 7.272], [7.306, 4.078, 8.476], [5.132, 0.877, 0.842], [1.225, 0.205, 0.291], [1.821, 1.467, 8.426], [4.316, 9.092, 4.288], [4.925, 5.17, 6.85], [1.03, 2.722, 1.164], [8.842, 6.053, 4.006], [9.5, 5.652, 7.054], [7.846, 7.174, 1.428], [9.299, 9.808, 0.514], [3.256, 0.842, 5.663], [1.446, 9.899, 7.611], [10.351, 5.642, 0.689], [7.28, 6.388, 6.505], [7.466, 4.266, 0.79], [3.392, 2.8, 10.13], [0.607, 6.702, 3.242], [3.734, 7.849, 7.031], [8.786, 1.949, 5.067], [10.366, 9.383, 4.962], [10.183, 0.772, 2.764], [6.219, 9.091, 7.724], [9.846, 2.712, 7.523], [3.452, 9.335, 1.426], [5.119, 3.272, 2.668]]}}, "run_times": ["melt and quench on the learned potential PET-MAD-S 1.6 (with VASP's single points, to correct its pressure), 6 runs (98 to 103 atoms): 6,303 to 10,923 s each on 4 vCPUs (AMD EPYC).", "r²SCAN+rVV10 relaxation in VASP, 6 runs (98 to 103 atoms): 211 to 683 s each on 16 vCPUs (AMD EPYC, Intel Xeon).", "r²SCAN response to a field in VASP, 4 runs (98 to 103 atoms): 906 to 1,676 s each on 16 vCPUs (AMD EPYC, Intel Xeon).", "r²SCAN+rVV10 force constants in VASP, 4 runs (98 to 103 atoms): 404 to 1,008 s each on 16 vCPUs (AMD EPYC, Intel Xeon).", "r²SCAN+rVV10 elastic constants in VASP, 6 runs (98 to 103 atoms): 736 to 1,356 s each on 16 vCPUs (AMD EPYC, Intel Xeon).", "HSE06 levels in VASP, 4 runs (98 to 103 atoms): 145 to 306 s each on 16 vCPUs (AMD EPYC).", "r²SCAN+U levels in VASP, 4 runs (98 to 103 atoms): 135 to 220 s each on 4 vCPUs (AMD EPYC, Intel Xeon).", "r²SCAN+U optical spectrum in VASP, 4 runs (98 to 103 atoms): 375 to 1,062 s each on 16 vCPUs (AMD EPYC)."]}